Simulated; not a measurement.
{"formula": "Mg3Ag4In2", "space_group": "P-3m1", "property": "optical response and colour of a metal", "method": {"name": "r²SCAN", "program": "dft", "known_error": "In our tests on 21 metals, its reflectance near 633 nm missed the measured one by 4 percentage points in the median, but by 19 to 28 in copper, TiN and AuAl₂, and in an earlier test by 38 in VN."}, "notes": ["The spectrum is that of independent particles, without local fields or spin–orbit coupling. The free electrons' damping isn't calculated, but taken as 0.1 eV. The transitions between bands are smeared by 0.1 eV, and their lifetimes, which would smooth peaks and dips, are left out.", "A reflectance is a flat surface's at normal incidence, and the colour is that of its mirror reflection in daylight. They and ε are means over polarisations. The film is free-standing and has that mean ε, and the sunlight is AM1.5G. The sphere is far smaller than the wavelength, and a value for a range is a mean over photon energy. The dip is the lowest clear local minimum from 390 to 750 nm, and its place is only rough.", "r²SCAN puts the filled d bands of Ag too high, so any transitions from them begin too low, in a true metal by some tenths of an eV.", "The lowest plasmon is taken as the first energy at which ε₁ rises through zero with an ε₂ under 2, or under 5 if that zero is sharp. The strongest peak of energy loss can lie far higher. Over 8 eV ε₁ often grazes zero, so the plasmon can be many eV wide, and another zero could have counted. Its energy hasn't been tested against measurement."], "structure": {"cell": {"a": 4.738, "c": 8.77}, "sites": [["Mg", "1a", 0, 0, 0], ["Mg", "2d", "1/3", "2/3", 0.4241], ["Ag", "2c", 0, 0, 0.34], ["Ag", "2d", "1/3", "2/3", 0.1022], ["In", "2d", "1/3", "2/3", 0.7752]], "relaxed_in": "r²SCAN", "starting_structure": "a calculated one from the Alexandria database"}, "values": {"unscreened_plasma_energy_of_free_electrons_eV": 6.7, "least_unscreened_plasma_energy_over_polarisations_eV": 5.94, "polarisation_of_plasmon_and_onset": "across c", "lowest_plasmon_eV": 10.56, "interband_onset_eV": null, "reflectance_percent": {"450 nm": 76, "550 nm": 69, "633 nm": 65, "650 nm": 64}, "permittivity_at_633_nm": {"ε1": -6.8, "ε2": 32}, "dip_in_reflectance": {"wavelength_nm": 710, "reflectance_percent": 62}, "interband_ε2": {"0.5 eV": 38, "0.75 eV": 21, "1 eV": 23, "1.25 eV": 20, "1.5 eV": 29, "2 eV": 32, "3 eV": 11, "5 eV": 1.6}, "plasmonic_quality_−ε1/ε2_at_633_nm": 0.21, "colour_CIELAB": {"L*": 86, "a*": 0, "b*": -5, "C*": 5}, "sunlight_absorbed_by_an_opaque_piece_percent": 29, "daylight_through_a_10_nm_film_percent": 13, "width_of_hyperbolic_range_eV": 0.0, "absorption_of_a_small_sphere_in_water_um2_per_um3": {"400 to 700 nm": 8.7, "700 to 1350 nm": 4.7}, "mean_interband_ε2_from_800_to_2500_nm": 24}, "ground_state": {"method": "r²SCAN", "program": "dft", "energy_above_hull_meV_per_atom": 20, "magnetic_order": "none"}, "notes_on_the_results": {"notes": ["The free electrons' plasma energy is 6.70 eV (7.0 across c and 5.9 along c). The plasmon is given for light polarised across c, where the crystal conducts best. With the transitions between bands, the lowest plasmon lies at 10.56 eV, where that polarisation's ε₁ rises through zero and ε₂, with the free electrons' part, is 1.2.", "Up to 8 eV, the mean ε₂ of the transitions between bands has a local peak of 32 at 2.0 eV. For light polarised across c, the ε₂ of the transitions between bands is already over 1 at 0.3 eV, the lowest energy that is looked at, so no onset is given. A clear window, in which it stays under 1 just above the plasmon, is looked for only where the plasmon lies under 5 eV.", "At 633 nm, depending on the polarisation, it reflects 63% across c and 67% along c, a contrast of 4 points.", "The absorption of a small sphere of it in water has no strong, clear peak between 0.5 and 5 eV, but rises to 320 μm² per μm³ by 5 eV. The sphere's plasmon needs ε₁ near −3.5 and a small ε₂.", "From 1.20 eV to 1.51 eV, ε₁ is negative for one polarisation and positive for another. But to count as hyperbolic it has to be larger in size than ε₂ in both, and no such range is 0.05 eV wide. Within that stretch it comes nearest at 1.32 eV, where ε is −13 + 22i across c and 8.8 + 30i along c."]}, "run_times": {"this_property": ["r²SCAN single point with independent-particle optics (9 atoms, 405 k-points, 50 empty bands, k·p interpolation between the k-points): 32 min on 4 vCPUs (AMD EPYC)."]}}